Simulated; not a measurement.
{"formula": "Mo2FeNi6", "space_group": "C2/m", "property": "Bader charges", "method": {"name": "r²SCAN, with Bader's analysis of the density", "program": "our DFT code", "known_error": "In our tests on over 100 crystals, our DFT code's and VASP's mean charges of an element differed by 0.01 e in the median, and by about 0.3 e at most, in perchlorates, where our DFT code's match a calculation with all the electrons."}, "notes": ["Sites are numbered by element in the order of the structure's list, and are given only where an element's atoms differ by 0.05 e or more.", "A Bader charge is not an oxidation state: in a salt it's usually smaller, and in an alloy it also counts how the atoms share the space.", "Our own script averages the atoms' charges, and gives any maximum of the density on a bond between two like atoms of a non-metal or metalloid to those atoms.", "Electrons between the atoms, as in an electride, count as an atom's unless the density has a maximum there.", "The remaining notes are on the crystal's structure and ground state.", "r²SCAN puts the magnetic metals Cr, Fe and Co too low in energy beside many of their compounds, so one that has been made can seem unstable, most of all where that element is among its competing phases.", "r²SCAN can give a metal moments that are too large, or that the real one lacks, and can choose the wrong order."], "values": {"mean_charges_e": {"Mo": 0.62, "Fe": 0.15, "Ni": -0.23}, "charges_of_unlike_sites_e": {"Ni1": -0.25, "Ni2": -0.25, "Ni3": -0.19}, "mean_basin_volumes_Å3": {"Mo": 13.2, "Fe": 10.7, "Ni": 11.3}}, "structure": {"cell": {"a": 10.81, "b": 3.599, "c": 5.68, "beta": 108.52}, "sites": [["Mo", "4i", 0.4395, 0, 0.6702], ["Fe", "2a", 0, 0, 0], ["Ni", "4i", 0.1119, 0, 0.6695], ["Ni", "4i", 0.2236, 0, 0.3304], ["Ni", "4i", 0.3322, 0, 0.0021]], "relaxed_in": "r²SCAN", "starting_structure": "a calculated one from the Alexandria database"}, "ground_state": {"method": "r²SCAN", "program": "our DFT code", "energy_above_hull_meV_per_atom": 143, "magnetic_order": "antiferromagnetic"}, "run_times": {"this_property": ["Our DFT code, r²SCAN single point with Bader charges (18 atoms, 450 k-points, spin-polarised): 4.3 min on 16 vCPUs (Intel Xeon)."]}}